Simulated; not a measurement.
{"formula": "LiCo(SO4)(OH)", "space_group": "P2_1/c", "property": "magnetic ground state among collinear orders", "method": {"name": "r²SCAN+U (U = 2.3 eV on Co)", "program": "dft", "known_error": "On oxides and halides with a U in our tests, it told rightly whether a magnet has a net moment or is an antiferromagnet in 158 of 184, missed measured ordered moments by 0.3 μB on average, and gave an order to 10 of 11 that really have none. Its competing phases and elements may have used one too. Put on one zero, their energies agreed within 0.13 meV per atom in nine of ten, but about one magnetic run in fifty ended in another state."}, "notes": ["The moments are spins alone, and a site's is that within a sphere whose radius is about 0.4 of its atom's shortest bond.", "A label such as O4 counts that element's sites, in the structure's order.", "In our tests on oxides, the gap in r²SCAN with a U missed measured ones by 0.5 eV on average, and was about as often too wide as too narrow."], "caution": "Some of these results are doubtful; see the notes after them.", "structure": {"cell": {"a": 9.639, "b": 5.414, "c": 7.329, "beta": 110.01}, "sites": [["Li", "4e", 0.0814, 0.0649, 0.3184], ["Co", "4e", 0.4448, 0.2355, 0.377], ["H", "4e", 0.3328, 0.4984, 0.0974], ["S", "4e", 0.2102, 0.5608, 0.5128], ["O", "4e", 0.0942, 0.0815, 0.866], ["O", "4e", 0.1617, 0.6828, 0.0168], ["O", "4e", 0.2404, 0.0551, 0.206], ["O", "4e", 0.349, 0.556, 0.4639], ["O", "4e", 0.4323, 0.0681, 0.6305]], "relaxed_in": "r²SCAN+U (U = 2.3 eV on Co)", "starting_structure": "a measured one from the Crystallography Open Database"}, "values": {"magnetic_order": "antiferromagnetic", "kind_of_order_is_decided_in_this_method": true, "net_moment_μB_per_formula_unit": 0.0, "site_moments_μB": {"Co": [2.6, -2.6], "O4": [0.04, -0.04]}, "list_of_orders": [{"order": "the ground state's order (spins opposed in none of the Co–Co pairs at 3.09 Å, none at 3.36 Å, all at 3.64 Å, none at 6.50 Å and all at 8.57 Å)", "energy_meV_per_magnetic_atom": -17.6}, {"order": "spins opposed in none of the Co–Co pairs at 3.09 Å, none at 3.36 Å, all at 3.64 Å, none at 6.50 Å and none at 8.57 Å", "energy_meV_per_magnetic_atom": -17.6}, {"order": "spins opposed in half of the Co–Co pairs at 3.09 Å, half at 3.36 Å, all at 3.64 Å, half at 6.50 Å and all at 8.57 Å", "energy_meV_per_magnetic_atom": -10.0}, {"order": "spins opposed in none of the Co–Co pairs at 3.09 Å, all at 3.36 Å, half at 3.64 Å, none at 6.50 Å and half at 8.57 Å", "energy_meV_per_magnetic_atom": -9.1}, {"order": "spins opposed in all of the Co–Co pairs at 3.09 Å, all at 3.36 Å, none at 3.64 Å, all at 6.50 Å and none at 8.57 Å", "energy_meV_per_magnetic_atom": -6.8}, {"order": "parallel spins", "energy_meV_per_magnetic_atom": 0}]}, "ground_state": {"method": "r²SCAN+U", "program": "dft", "energy_above_hull_meV_per_atom": 0}, "notes_on_the_results": {"notes": ["By their coarse meshes of k-points, the list's energies can be several meV off.", "Spins are parallel out to 3.36 Å, and opposed in all of the Co–Co pairs at 3.64 Å and in all at 3.67 Å. The spins form (001) layers 1.7 Å apart, two up and two down.", "This is the lowest state found from 16 collinear starts. The list's distances and energies, per Co, are from rougher runs with fewer k-points, on the structure relaxed from parallel spins. With the full k-points, and relaxed only where that promised a gain, this state lies 17.6 meV per Co below parallel spins. Relaxing this order promised next to no gain, so its structure is the one to which the parallel start relaxed. The list leaves out further states, from −8.9 up.", "The electrons with a U may settle in several states, and this is the lowest that a search found in this cell."]}}